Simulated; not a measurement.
{"formula": "CaV2TeO8", "space_group": "C2/m", "property": "elastic stiffness", "method": {"name": "r²SCAN, from the stresses under strains of about 1% with the atoms relaxed, at 0 K", "program": "dft", "known_error": "In our tests of r²SCAN on semiconductors and insulators without moments, the bulk modulus was typically 6% from the measured one (167 crystals), and the shear modulus 4%, mostly too high (57)."}, "notes": ["The constants are the independent ones, in Voigt's notation, with x along a and y in the plane of a and b.", "The first three moduli are a polycrystal's, as Hill's means of Reuss's and Voigt's bounds, and they give the sound speeds and the Debye temperature. The hydrostatic bulk modulus is a single crystal's, in the limit of zero pressure. The minimum conductivity is Cahill's estimate of what vibrations alone would carry in the same solid fully disordered, at high temperature, and isn't the crystal's.", "An elastically stable crystal can still have unstable vibrations.", "The values leave out spin–orbit coupling.", "The remaining notes are on the crystal's structure and ground state.", "The gap in r²SCAN is typically 20 to 30% too narrow, by our tests."], "structure": {"cell": {"a": 8.64, "b": 5.789, "c": 7.102, "beta": 89.97}, "sites": [["Ca", "2a", 0, 0, 0], ["V", "4i", 0.3637, 0, 0.2629], ["Te", "2c", 0, 0, 0.5], ["O", "4i", 0.2424, 0, 0.4524], ["O", "4i", 0.265, 0, 0.0665], ["O", "8j", 0.024, 0.2449, 0.7286]], "relaxed_in": "r²SCAN", "starting_structure": "a calculated one from the Alexandria database"}, "values": {"bulk_modulus_GPa": 59.6, "shear_modulus_GPa": 32.1, "young_modulus_GPa": 81.7, "poisson_ratio": 0.27, "elastically_stable": true, "elastic_constants_GPa": {"C11": 68.3, "C12": 45.1, "C13": 28.7, "C22": 165, "C23": 61.1, "C33": 105, "C44": 47.5, "C55": 36.4, "C66": 21.2, "C15": 13.4, "C25": 7.4, "C35": 4.0, "C46": 4.8}, "density_g_per_cm3": 3.72, "hydrostatic_bulk_modulus_GPa": 51.7, "bulk_modulus_bounds_GPa": [51.7, 67.5], "shear_modulus_bounds_GPa": [29.7, 34.5], "universal_anisotropy_index": 1.1, "bulk_over_shear_modulus": 1.86, "young_moduli_along_x_y_z_GPa": [50.7, 116, 79.2], "linear_compressibilities_along_x_y_z_per_TPa": [12.8, 0.62, 5.89], "longitudinal_sound_speed_km_per_s": 5.25, "transverse_sound_speed_km_per_s": 2.94, "mean_sound_speed_km_per_s": 3.27, "debye_temperature_K": 397, "minimum_lattice_thermal_conductivity_W_per_m_K": 1.0}, "ground_state": {"method": "r²SCAN", "program": "dft", "energy_above_hull_meV_per_atom": 58, "magnetic_order": "none"}, "run_times": {"this_property": ["r²SCAN relaxation in a fixed cell for the elastic constants, 9 runs (12 atoms, 100 k-points): from 4 s (1 step) to 12 s (5 steps) on 16 vCPUs (AMD EPYC), summing to 91 s."]}}